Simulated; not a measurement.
{"material": "amorphous Y₂O₃", "defect": "Yb in place of Y", "method": "These results are calculated by density functional theory, in the hybrid HSE06 unless a key names another functional. The film is modelled by 6 periodic cells, with no surface, which were chosen from 12 for a low energy and a wide gap. First the learned potential PET-MAD-S 1.6 quenched them from the melt at about 600 K/ps, with springs to keep hot anions from pairing. r²SCAN then aged each by keeping whichever of over 100 local disturbances lowered it, and r²SCAN+rVV10 relaxed it to zero stress. Plain r²SCAN then relaxed its atoms once more. Each site is a random Y atom of a cell. The film only relaxes about the defect, and isn't melted or annealed with it, so an impurity that was there during growth may be bonded otherwise. Our plane-wave PAW DFT code relaxed each charge at fixed volume and spin, first in r²SCAN (500 eV) from distorted starts and from the neighbouring charges' structures, and then in HSE06 (450 eV) from the best of those, at the k-point (¼, ¼, ¼), with Γ too for the band edges. Spin–orbit coupling and zero-point motion are left out. Charged cells have Kumagai and Oba's correction, and vertical levels that of Gake et al., both in our own code, with the film's dielectric constants from perturbation theory in r²SCAN, at Γ in one to three of its cells.", "known_error": "In our tests, mostly on vacancies, H and main-group guests in oxides and nitrides, a site's thermodynamic level in HSE06 moved by 0.05 eV in VASP at the same structures (root mean square), by 0.2 in a cell four times as large, and by 0.2 with 60% more starts, which moved a mean of six sites by 0.1. Most hardly moved, and a few by 1 eV or more. Those starts moved HSE06's vertical levels by 0.4 eV, and formation energies in both HSE06 and r²SCAN by 0.2, apart from two sites in Si₃N₄. Where we compared them, HSE06's gaps of such cells lay from about 1.5 eV under measured ones (SiO₂ and AlN) to about 1 over (Nb₂O₅), so whether a level near an edge is in a real film's gap isn't settled.", "check_against_measurements": "In HSE06, eleven vertical levels in amorphous oxides were 0.9 eV from measured absorption, photoemission and detrapping energies (root mean square), which misses our bar of 0.6, though an absorption also has the attraction that these leave out. The error in a change was 1.2 eV, against 2.1 for predicting none. HSE06's thermodynamic levels in two silicate glasses failed against redox potentials in melts: under 80% of pairs were in order, and changes were worse than predicting none. A melt compensates each charge and these cells don't, and the errors follow the defect's charge, by about 1 eV for each unit.", "warnings": ["Where a relaxed state has an unpaired hole on the film's anions, its spin was only tried parallel to the 4f shell's."], "definitions": "A level is the Fermi level at which two relaxed charges are equal in energy, whatever barrier lies between them. A vertical level keeps the atoms of its first charge, and has no attraction between electron and hole. Each method's edges are its own highest filled and lowest empty levels of the same cell with nothing added. They can be tail states, and they and the film's own traps can lie on the miscoordinated atoms that a fast quench leaves. U is the level at which a charge gains an electron less that at which it loses one. It is given only at sites where every carrier is on or beside the defect, and the spin on the Yb changes in both steps with no bond between anions made or broken, so its mean needn't be the difference of the mean levels. A carrier counts as spread if under about half of it lies in a sphere of 15 atoms' volume. So small a cell can't hold a shallow, hydrogen-like state. A state with no unpaired electron is spin-restricted. Each method has its own state of each charge, which is the lowest that it found, except that one with a spread carrier has to be 0.7 eV lower to count, and one with a carrier trapped elsewhere 0.5 eV. Charges that weren't tried can be lower, as the film itself can trap further carriers. A bond is any contact within 0.45 Å of the covalent radii's sum that no third atom bridges at over 80°. Formation energies have the Fermi level at the method's own valence edge, and exchange atoms with fcc Yb and hcp Y. They leave out what the glass itself gained, where undoing the defect shows a gain. If the Yb held all the change, its formal valence would be the charge plus 3. An atom's spin or share is that in its Voronoi cell.", "charges_tried": ["+1", "0", "−1"], "site": "2 of 6", "place_angstrom": [0.33, 2.67, 10.79], "bonds_of_the_Y_that_was_there_in_r2scan": "O at 2.12, O at 2.22, O at 2.22, O at 2.25, O at 2.27 Å", "the_host_cells_atoms_by_number_of_bonds_in_r2scan": {"O": {"3": 4, "4": 47, "5": 11, "6": 1}, "Y": {"5": 3, "6": 27, "7": 12}}, "structure_before_relaxing_made_from_the_r2scan_host": {"lattice_angstrom": [[11.455, 0.092, 0.089], [0.092, 11.572, -0.126], [0.09, -0.124, 11.455]], "positions_angstrom": {"O1": [4.15, 7.59, 1.45], "O2": [3.32, 0.15, 6.39], "O3": [8.5, 4.75, 6.51], "O4": [3.83, 10.41, 1.2], "O5": [8.92, -0.12, 9.25], "O6": [6.04, 8.79, 7.03], "O7": [9.26, 0.54, 0.74], "O8": [3.21, 8.21, 4.24], "O9": [7.37, 13.41, 3.68], "O10": [1.26, 9.61, 11.35], "O11": [6.5, 11.57, 6.21], "O12": [5.16, 11.05, 3.72], "O13": [8.3, 5.73, 9.24], "O14": [3.01, 2.7, 5.67], "O15": [9.29, 10.28, 6.3], "O16": [1.17, 6.9, 1.52], "O17": [6.45, 7.54, 3.89], "O18": [9.6, 9.3, 11.13], "O19": [0.4, 8.62, 5.49], "O20": [8.01, 2.88, 9.54], "O21": [9.29, 7.41, 6.0], "O22": [3.98, 9.68, 9.86], "O23": [5.86, 2.96, 6.08], "O24": [5.26, 3.22, 8.71], "O25": [3.63, 4.9, 2.21], "O26": [6.92, 2.19, 1.05], "O27": [11.32, 3.53, 6.54], "O28": [2.97, 9.13, 7.36], "O29": [8.6, 8.38, 8.49], "O30": [8.04, 9.95, 3.77], "O31": [5.69, 5.8, 7.68], "O32": [11.65, 6.33, 7.05], "O33": [6.07, 7.44, 9.97], "O34": [3.59, 5.32, 4.93], "O35": [9.76, 6.69, 3.42], "O36": [2.46, 3.6, 8.33], "O37": [0.7, 0.8, 0.2], "O38": [7.3, 8.3, 1.05], "O39": [4.67, 4.47, 11.12], "O40": [4.44, 2.32, 3.11], "O41": [-0.59, 4.27, 9.55], "O42": [10.25, 3.59, 0.99], "O43": [6.17, 0.18, 9.04], "O44": [7.22, 5.12, 11.94], "O45": [0.8, 5.19, 4.1], "O46": [1.7, 10.59, 3.31], "O47": [2.89, 6.92, 9.91], "O48": [2.9, 0.8, 9.14], "O49": [0.15, 7.43, 9.55], "O50": [6.61, 10.89, 0.46], "O51": [6.46, 4.93, 3.2], "O52": [9.55, 3.8, 3.85], "O53": [9.9, 0.8, 3.59], "O54": [0.5, 0.48, 5.97], "O55": [8.9, 1.73, 6.65], "O56": [0.16, 10.06, 8.44], "O57": [1.88, 4.11, 11.0], "O58": [9.65, 6.49, 0.62], "O59": [10.59, 9.57, 2.28], "O60": [4.03, 1.57, 0.29], "O61": [0.95, 2.18, 3.07], "O62": [2.92, 6.2, 7.37], "O63": [-0.2, 1.56, 8.88], "Y64": [9.75, 3.48, 7.99], "Y65": [6.03, 9.42, 4.78], "Y66": [4.6, 6.49, 3.45], "Y67": [7.4, 3.78, 4.8], "Y68": [7.76, 6.56, 2.3], "Y69": [6.23, 4.97, 9.73], "Y70": [1.9, -1.37, 5.56], "Y71": [1.86, 8.81, 9.34], "Y72": [5.47, 3.79, 1.54], "Y73": [1.27, 5.49, 8.82], "Y74": [7.63, 10.21, 7.83], "Y75": [5.14, 0.53, 1.92], "Y76": [10.67, 8.26, 7.6], "Y77": [8.28, 7.58, 10.51], "Y78": [7.5, 0.82, 10.76], "Y79": [4.35, 10.89, 8.0], "Y80": [6.79, 1.95, 7.79], "Y81": [10.51, 11.75, 7.42], "Y82": [4.1, 4.32, 6.89], "Y83": [-0.35, 5.28, 2.22], "Y84": [9.95, 8.81, 4.38], "Y85": [8.99, 4.65, -0.48], "Y86": [1.83, 1.78, 7.3], "Y87": [1.93, 6.74, 5.53], "Y88": [11.24, 8.05, 11.92], "Y89": [11.06, 2.31, 4.8], "Y90": [4.47, 7.55, 8.27], "Y91": [2.95, 5.94, 0.39], "Y92": [11.67, 0.2, 2.39], "Y93": [2.51, 8.91, 2.22], "Y94": [10.78, 11.05, 10.46], "Y95": [3.64, 2.83, 10.08], "Y96": [8.29, 11.86, 4.87], "Y97": [7.64, 6.74, 7.28], "Y98": [2.63, 3.6, 3.69], "Y99": [5.28, 8.99, 0.15], "Y100": [8.83, 2.24, 2.2], "Y101": [10.34, 5.51, 5.44], "Y102": [4.73, 1.3, 5.06], "Y103": [2.81, -0.21, 11.18], "Y104": [8.48, 10.14, 1.53], "Yb105": [0.33, 2.67, 10.79]}}, "gap_in_hse06_ev": 5.22, "gap_in_r2scan_ev": 4.22, "levels": [{"charges": "+1/0", "above_valence_edge_in_hse06_ev": 0.34, "below_conduction_edge_in_hse06_ev": 4.88, "above_valence_edge_in_r2scan_ev": 0.09, "notes_on_hse06": ["Here the spin changes on the atoms beside the Yb, and hardly on the Yb itself."]}, {"charges": "0/−1", "above_valence_edge_in_hse06_ev": 4.21, "below_conduction_edge_in_hse06_ev": 1.01, "above_valence_edge_in_r2scan_ev": 2.9}], "vertical_levels": [{"from_charge": "+1", "to_charge": "0", "above_valence_edge_in_hse06_ev": 1.91, "below_conduction_edge_in_hse06_ev": 3.31}, {"from_charge": "0", "to_charge": "−1", "above_valence_edge_in_hse06_ev": 5.3, "below_conduction_edge_in_hse06_ev": -0.08, "notes_on_hse06": ["Here it lies within the conduction band."]}, {"from_charge": "−1", "to_charge": "0", "above_valence_edge_in_hse06_ev": 3.01, "below_conduction_edge_in_hse06_ev": 2.21}], "states_in_hse06": [{"charge": "+1", "unpaired_electrons": 2, "carriers": "on or beside the defect", "lowest_of_the_charges_tried_at_fermi_levels": "below 0.34 eV", "formation_energy_in_r2scan_ev": 0.87, "correction_included_in_hse06_ev": 0.13, "bonds_of_the_added_Yb": "O at 2.06, O at 2.16, O at 2.17, O at 2.18, O at 2.26 Å", "atoms_with_most_spin": [{"atom": "Yb105", "spin": 0.98}, {"atom": "O63", "spin": 0.71, "from_the_added_atom_angstrom": 2.3, "bonds": "Yb at 2.26, Y at 2.35, Y at 2.59, Y at 2.94 Å"}, {"atom": "O41", "spin": 0.26, "from_the_added_atom_angstrom": 2.2, "bonds": "Yb at 2.18, Y at 2.21, Y at 2.30, Y at 2.54 Å"}], "other_minima": [{"uncorrected_energy_over_this_in_hse06_ev": -0.42, "unpaired_electrons": 2, "carriers": "some trapped elsewhere in the film"}], "unpaired_electrons_tried_in_either_method": [2], "starts": {"HSE06": 3, "r²SCAN": 9}, "largest_force_ev_per_angstrom": 0.027, "relaxed_positions_of_atoms_that_moved_over_0.15_angstrom": {"O3": [8.38, 4.89, 6.41], "O27": [11.1, 3.67, 6.56], "O41": [-0.61, 3.96, 9.54], "O55": [8.84, 1.79, 6.78], "O63": [0.04, 1.64, 9.02], "Y64": [9.48, 3.69, 7.94], "Y86": [1.97, 1.73, 7.29], "Yb105": [0.37, 2.67, 11.0]}}, {"charge": "0", "unpaired_electrons": 1, "carriers": "on or beside the defect", "lowest_of_the_charges_tried_at_fermi_levels": "above 0.34 eV and below 4.21 eV", "formation_energy_in_r2scan_ev": 0.95, "bonds_of_the_added_Yb": "O at 2.10, O at 2.19, O at 2.20, O at 2.21, O at 2.25 Å", "atoms_with_most_spin": [{"atom": "Yb105", "spin": 0.99}], "unpaired_electrons_tried_in_either_method": [1], "starts": {"HSE06": 2, "r²SCAN": 9}, "largest_force_ev_per_angstrom": 0.033}, {"charge": "−1", "unpaired_electrons": 0, "carriers": "on or beside the defect", "lowest_of_the_charges_tried_at_fermi_levels": "above 4.21 eV", "formation_energy_in_r2scan_ev": 3.85, "correction_included_in_hse06_ev": 0.06, "bonds_of_the_added_Yb": "O at 2.21, O at 2.29, O at 2.33, O at 2.34, O at 2.41 Å", "unpaired_electrons_tried_in_either_method": [0], "starts": {"HSE06": 1, "r²SCAN": 9}, "largest_force_ev_per_angstrom": 0.028}]}